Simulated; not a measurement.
{"film": "amorphous In–Ga–Zn oxide (In:Ga:Zn = 1:2:1)", "defect": "one added H", "series": "Added H atoms in amorphous In–Ga–Zn oxide (In:Ga:Zn = 1:2:1), from site to site", "method": "Plane-wave PAW DFT in our DFT code, at the one k-point (¼, ¼, ¼) and at the film's own fixed lattice. r²SCAN found the structures, with the middle of a smooth cutoff at 330 eV in the searches and then at 540 eV. HSE06, DD-PBE0 and HISS are single points at those structures, at 510 eV. DD-PBE0 has 1/ε∞ = 0.287 of exact exchange, by the film's calculated ε∞, and HISS is a double range-separated hybrid. An even number of electrons was relaxed without spin, and then tested for a lower magnetic state in r²SCAN, but in the hybrids only at saddles with a narrow gap. \"HSE06, relaxed\" is no single point, but has each structure converged again in HSE06. At each charge DFT relaxed starting structures about the site, and for a full shell that stayed there a learned potential proposed more. The lowest form at the site was taken, which needn't be the lowest in the cell. Where hops were searched, it then settled, step by step, into any lower minimum that it reaches with its electrons kept, either over less than 0.2 eV or, if that minimum is no hop away, by a way no higher than its lowest hop. Values are for the settled form unless they say otherwise. H was searched throughout one sphere, of radius 3.5 Å about an O, so its forms lie at different places. At +1 it's a hydroxyl. At −1 it was searched as H⁻ on metal, and separately as a hydroxyl beside two electrons that metals trap within 4.2 Å of the H, and a level takes the lower of those in each method unless it says otherwise. That second search mostly began by drawing two metals together as the O between them made way. It had no learned potential, hops or settling, so how fast its form arises is unknown, and charge 0 wasn't started from it. A formation energy has the Fermi level at the conduction edge, counts O from ½O₂ and H from ½H₂ at rest, and has Kumagai and Oba's correction for a charge's images. A level (q/q′) is the Fermi level at which those charges tie. Levels are counted from the same method's conduction edge in the perfect cell, with its atoms at rest, so a negative one is in the gap and a positive one in the band. That edge is at Γ, from a 2×2×2 mesh. Electrons that spread over more than a quarter of the atoms are the band's, and give no value. Atoms' shares and charges, lengths and harmonic wavenumbers are r²SCAN's. A free energy adds the ideal gas and three modes for each atom that comes or goes, and no other change in the film's vibrations or edges. To see whether the glass itself had relaxed, each full shell's form was undone, with any missing O put back in the best of up to 25 holes. A form one hop away wasn't, and may include such a gain. It's the end of one of the lowest few hops, and others may end lower. In, Ga and Zn count as bonded to O within 2.65, 2.35 and 2.5 Å, and to H within 2.45, 2.2 and 2.25. A bond to O is broken or made if it passes that by 0.15 Å on both sides. Coordinates are in Å from the O, the vacant site, the H or the middle of two H.", "film's_making": "The film is modelled by 8 cubic, periodic and stoichiometric cells of 171 atoms, with no surface and no hydrogen of their own. A learned potential cooled each from a melt, at 10 K/ps from 1,900 to 700 K, at no pressure. r²SCAN relaxed the cells to zero pressure, though a cube keeps a shear stress of about 1 GPa, and aged them: it put a vacancy (neutral, and +2) or a proton at each O, or a hydride beside each metal atom, relaxed, undid that and relaxed again, and kept any form that was over 0.04 eV lower with no O–O or metal–metal bond. A wider search can still find lower ones. A sputtered or ALD film isn't made so, and its structure may differ.", "known_errors": "At 34 sites r²SCAN's search was repeated with twice the effort and another seed. Of their 60 forms, 49 kept their energy within 0.05 eV. Seven came out lower, by up to 0.4 eV (about 30% of r²SCAN's gap), and four higher, by up to 0.75. Forms in five compositions were relaxed again in cells eight times as large, in r²SCAN at the lower cutoff and with no new search. Some bare vacancies then gave their electrons to the band, and fell by 0.4 to 1.5 eV (30% of r²SCAN's gap or more), so the small cell can hold forms that a film wouldn't. They were all three neutral ones whose filled level lay within 0.3 eV of the conduction edge, three of 13 from there to 0.7, and seven of nine at +1 within 0.6, but none of 13 deeper forms. With electrons kept at the defect, 39 levels moved by 0.05 eV (root mean square; 4% of that gap), and 81 formation energies by 0.06, but 20 others, in which more than five atoms move over 0.5 Å, by 0.18 (15%). At the same structures, 16 r²SCAN levels differed in VASP by 0.04 eV, and 40 formation energies by 0.07 (root mean squares; 3 and 5% of the gap). From each method's conduction edge, 29 levels lay on average 0.57 eV higher in r²SCAN than in the RPA with G₀W₀'s edge, and 0.40 higher in HSE06 (19 and 14% of G₀W₀'s gap). DD-PBE0's and HISS's differed from the RPA's by 2 and 5% of it (root mean squares), though their gaps are 17% wider. Those tests were made before the hydroxyl was searched at −1. With about twice the starts its energy stayed within 0.05 eV at 17 of 24 sites, fell at six, by up to 0.3 eV (about 25% of r²SCAN's gap), and rose at one, by 0.4. A site then also starts from the whole cell's other minima, which lowered about one in eight, by a median of 0.3 eV and up to 1.2. Others may be missed by as much. In cells eight times as large, 20 forms with two electrons trapped beside one H were relaxed again too. Five of the nine whose filled level lay over r²SCAN's conduction edge or within 0.3 eV of it gave them to the band, but none of 11 deeper ones. With their electrons kept, their levels moved by 0.05 eV (root mean square; 3% of r²SCAN's gap). With the hydroxyl, 13 r²SCAN levels differed in VASP by 0.02 eV (2% of the gap), and 11 lay on average 0.57 eV over the RPA's, HSE06's 0.36 over, DD-PBE0's 0.04 under and HISS's 0.06 over (19, 12, 1 and 2% of G₀W₀'s gap). The correction for images puts its whole charge at the H, which by a model of two point charges lowers its level by about 0.02 eV.", "lab_check": "We found no measured thermodynamic level or formation energy of this defect in an amorphous film, so those and their trends with composition are unchecked. r²SCAN and HSE06 make H a shallow donor in crystalline ZnO, In₂O₃ and β-Ga₂O₃, as H or muonium is observed to be, while DD-PBE0 and HISS put its (+1/−1) level 0.3 eV under β-Ga₂O₃'s conduction edge. In dense amorphous InGaZnO₄ each method makes the lowest H⁺ stabler than the lowest H⁻ up to the conduction edge, in all eight cells, and in HSE06 no neutral atom was stable at any of 58 sites, as measured carriers and muons imply. A hydroxyl beside two trapped electrons, which was searched after that check, is stabler than the cell's lowest H⁺ at the edge in one of them in DD-PBE0 and HISS, and in none in r²SCAN or HSE06. With no bar set, H⁻'s filled level there (at the 50 or so sites where it stood out from the valence band) was on average 27% shallower in HSE06 than a measured state that grows with H but may be OH's, and 3 to 6% deeper in HISS and DD-PBE0. Five of hydrogen's harmonic wavenumbers in crystalline ZnO and In₂O₃ were 5.3% from measured ones in r²SCAN (root mean square, with the stretches' anharmonicity taken out), which just misses our bar of 5%. HSE06's gap of amorphous InGaZnO₄ is 21% under measured ones, and DD-PBE0's and HISS's are 8 to 9% over.", "cell": {"atoms": "In18 Ga36 Zn18 O99", "side_Å": 12.86, "film's_density_g/cm³": 5.66}, "site": "cell 1, site 136, an O that was chosen at random, apart from its cell's others", "cell's_gap_eV": {"r²SCAN": 1.49, "HSE06": 2.67, "DD-PBE0": 3.74, "HISS": 3.58, "HSE06, relaxed": 2.74}, "calculated_static_permittivity_in_the_correction": 12.2, "charges": [{"charge": "+1", "starting_structures": "59, of which 14 went to another place or bonding", "hydrogen_is": "a hydroxyl", "hydrogen": [{"nearest_O_Å": 0.981, "next_O_Å": 1.87, "between_those_O_Å": 2.83, "nearest_O's_metals": "Ga at 1.92 Å (4 O), Ga at 1.99 Å (5 O)", "Bader_charge_e": 0.61}], "from_the_chosen_site_Å": 2.09, "film's_change": {"furthest_move": "Zn by 0.99 Å", "move_over_0.5_Å": "1 Zn, 2 Ga and 2 O", "bonds_broken": "2 Ga–O and 1 Zn–O", "bonds_made": "2 Ga–O and 2 Zn–O"}, "atoms_within_3.5_Å_xyz": "H 0.00 0.00 0.00; O 0.67 0.61 -0.38; O -0.94 -1.51 0.59; Ga 2.23 0.60 0.73; Ga 0.60 0.34 -2.35; O 0.37 -1.48 -2.05; Ga 0.36 -1.72 2.00; Ga -0.17 -2.65 -0.74; O 2.05 -0.90 1.73; O -1.30 1.98 1.82; O -0.91 1.47 -2.63; Ga -2.85 -1.39 0.06; Ga 0.16 2.95 1.20; O 1.76 2.14 1.60; O -2.54 -1.25 -1.80; O 1.33 -3.13 0.22; O -0.41 -0.71 3.34; Zn -2.84 1.91 0.69", "H's_wavenumbers_cm⁻¹": [3413, 1167, 771], "formation_energy_eV": {"r²SCAN": -0.73, "HSE06": -0.48, "DD-PBE0": -0.01, "HISS": 0.04, "HSE06, relaxed": -0.44}, "of_which_the_images'_correction_in_r²SCAN_eV": 0.09, "to_add_for_a_free_energy_eV": {"for its H, against 0.05 bar of H₂": {"100 °C": 0.45}}}, {"charge": "0", "searched_without": "any start from the hydroxyl beside trapped electrons, which with one electron may be a form too, and the lowest", "starting_structures": "2, of which 1 trapped their charge elsewhere in the film and 1 gave electrons to the conduction band", "no_form": "r²SCAN found none here, and the hybrids weren't tried."}, {"charge": "−1", "searched_as": "H⁻ on metal", "starting_structures": "45, of which 10 went to another place or bonding and 11 gave electrons to the conduction band", "hydrogen_is": "H on metal", "hydrogen": [{"nearest_O_Å": 2.394, "its_metals": "Ga at 1.67 Å (4 O), Zn at 1.74 Å (4 O)", "Bader_charge_e": -0.47}], "from_the_chosen_site_Å": 2.46, "film's_change": {"furthest_move": "Ga by 1.66 Å", "move_over_0.5_Å": "1 Ga", "bonds_broken": "3 Ga–O", "bonds_made": "1 In–O, 1 Ga–O and 2 Zn–O"}, "atoms_within_3.5_Å_xyz": "H 0.00 0.00 0.00; Ga 1.08 -0.54 1.15; Zn -1.15 1.15 0.64; O 0.57 1.26 1.96; O 0.35 -2.28 0.70; O -2.38 -0.35 0.08; Ga -1.41 -2.04 -0.03; O 0.88 0.75 -2.24; O 2.58 -0.38 0.08; Zn -0.82 -0.20 -2.56; O -1.00 2.47 -0.75; O -1.00 -1.93 -1.83; Ga 2.35 -0.37 -1.87; Ga 0.80 2.53 -1.72; Ga 2.00 2.36 1.38; O 1.38 -1.14 2.95; O 1.98 -2.17 -1.86", "H's_wavenumbers_cm⁻¹": [1600, 1212, 813], "highest_filled_Kohn–Sham_level_with_over_8%_on_H,_where_near_or_over_the_valence_edge_eV": {"r²SCAN": -1.42, "HSE06": -2.38, "DD-PBE0": -3.41, "HISS": -3.21, "HSE06, relaxed": -2.38}, "formation_energy_eV": {"r²SCAN": 1.48, "HSE06": 1.42, "DD-PBE0": 1.0, "HISS": 1.2, "HSE06, relaxed": 1.37}, "of_which_the_images'_correction_in_r²SCAN_eV": 0.05, "a_lower_form_one_hop_away": {"hop": "H moves among the metals", "barrier_in_r²SCAN_eV": 0.4, "formation_energy_eV": {"r²SCAN": 1.22, "HSE06": 1.13, "DD-PBE0": 0.69, "HISS": 0.84, "HSE06, relaxed": 1.09}}, "to_add_for_a_free_energy_eV": {"for its H, against 0.05 bar of H₂": {"100 °C": 0.34, "250 °C": 0.47}}}, {"charge": "−1", "searched_as": "a hydroxyl beside two trapped electrons", "starting_structures": "88, of which 30 gave electrons to the conduction band, 10 went to another place or bonding and 5 trapped their charge elsewhere in the film", "hydrogen_is": "a hydroxyl", "hydrogen": [{"nearest_O_Å": 0.984, "next_O_Å": 1.7, "between_those_O_Å": 2.67, "nearest_O's_metals": "Ga at 2.05 Å (5 O), Ga at 2.20 Å (4 O), In at 2.40 Å (7 O)", "Bader_charge_e": 0.59}], "trapped_electrons": {"of_the_highest_filled_level": "Zn with 3 O has 24% (and gains 0.51 e), Ga with 4 O has 23% (and gains 0.64 e)", "closest_of_those_metals": "Zn–Ga at 2.45 Å, against 3.23 in the perfect film"}, "from_the_chosen_site_Å": 1.8, "film's_change": {"furthest_move": "O by 1.68 Å", "move_over_0.5_Å": "2 O, 1 Ga and 1 Zn", "bonds_broken": "1 Zn–O", "bonds_made": "1 In–O"}, "atoms_within_3.5_Å_xyz": "H 0.00 0.00 0.00; O 0.02 -0.95 0.25; O -0.05 1.51 -0.78; Ga 1.01 0.55 -2.19; Ga 1.61 -1.34 1.48; Ga -1.28 -1.01 2.02; Ga 1.53 2.12 0.13; In -1.74 -1.49 -1.28; O 2.41 0.64 -0.92; O -0.34 -0.60 -2.61; Zn -1.18 1.44 1.99; Ga -1.83 1.91 -1.27; O 2.45 0.27 1.73; O -2.69 -1.41 0.65; O 0.66 2.52 1.77; O -2.62 1.78 0.61; O -3.00 0.34 -1.37; O 0.20 -2.28 2.41; O 2.23 -2.66 0.38", "H's_wavenumbers_cm⁻¹": [3294, 1124, 961], "trapped_electrons'_Kohn–Sham_level_eV": {"r²SCAN": -0.36, "HSE06": -0.94, "DD-PBE0": -1.88, "HISS": -1.49, "HSE06, relaxed": -1.02}, "formation_energy_eV": {"r²SCAN": 1.23, "HSE06": 1.1, "DD-PBE0": 0.7, "HISS": 0.96, "HSE06, relaxed": 1.05}, "of_which_the_images'_correction_in_r²SCAN_eV": 0.11, "to_add_for_a_free_energy_eV": {"for its H, against 0.05 bar of H₂": {"100 °C": 0.45}}, "relaxed_at_+1,_in_r²SCAN_at_the_lower_cutoff": {"over_the_form_given_at_+1_eV": 0.37, "film's_furthest_atom_from_its_first_place_Å": 0.52}}], "level_(+1/−1)_from_the_conduction_edge_eV": {"r²SCAN": 0.98, "HSE06": 0.79, "DD-PBE0": 0.35, "HISS": 0.46, "HSE06, relaxed": 0.74}, "that_level_with_each_form_at_−1_eV": {"searched as H⁻ on metal": {"r²SCAN": 1.11, "HSE06": 0.95, "DD-PBE0": 0.5, "HISS": 0.58, "HSE06, relaxed": 0.9}, "searched as a hydroxyl beside two trapped electrons": {"r²SCAN": 0.98, "HSE06": 0.79, "DD-PBE0": 0.35, "HISS": 0.46, "HSE06, relaxed": 0.74}}, "that_level_with_the_lower_forms_one_hop_away_eV": {"r²SCAN": 0.98, "HSE06": 0.79, "DD-PBE0": 0.35, "HISS": 0.4, "HSE06, relaxed": 0.74}, "stable_charge_at_the_conduction_edge,_before_any_hop": {"r²SCAN": "+1", "HSE06": "+1", "DD-PBE0": "+1", "HISS": "+1", "HSE06, relaxed": "+1"}, "those_methods_agree_on_it": true, "notes": ["At charge +1, the film doesn't go back once the defect is undone, but in r²SCAN stays 0.12 eV over where it began.", "In the first form at −1, the film doesn't go back once the defect is undone, but in r²SCAN stays 0.17 eV over where it began."], "note_on_the_runs": "A run of rough relaxations has up to four, with the time of all and the steps of the longest.", "run_times": ["rough r²SCAN relaxations of a search, in our DFT code, 32 runs (171 to 172 atoms): 63 to 653 s each on 8 vCPUs (AMD EPYC, Intel Xeon).", "relaxations with a learned potential, and not DFT, 2 runs (172 atoms): 4 to 8 s each on one shared H100.", "r²SCAN relaxation and single point, in our DFT code, 5 runs (171 to 172 atoms): 163 to 276 s each on 8 vCPUs (AMD EPYC).", "single points in HSE06, DD-PBE0, HISS, with the search for lower states, in our DFT code, 3 runs (171 to 172 atoms): 40 to 51 s each on one H200.", "HSE06 relaxation and single point, in our DFT code, 3 runs (171 to 172 atoms): 20 to 29 s each on one H200.", "r²SCAN force constants by finite differences, in our DFT code, 3 runs (172 atoms): 229 to 571 s each on 8 vCPUs (AMD EPYC, Intel Xeon).", "the molecule H₂ in each method, in our DFT code (2 atoms): 43 s on one H200.", "rough r²SCAN relaxations of a search, in our DFT code, 25 runs (171 to 172 atoms): 132 to 4,229 s each on 4 vCPUs (AMD EPYC, Intel Xeon).", "single points in HSE06, DD-PBE0, HISS, with the search for lower states, in our DFT code (172 atoms): 52 s on one H100.", "HSE06 relaxation and single point, in our DFT code (172 atoms): 42 s on one H100.", "r²SCAN relaxation and single point, in our DFT code (171 atoms): 17 s on one H200.", "single points in r²SCAN, HSE06, DD-PBE0, HISS, with the search for lower states, in our DFT code (171 atoms): 133 s on one H200.", "single points in HSE06, with the search for lower states, in our DFT code (171 atoms): 36 s on one H200."]}